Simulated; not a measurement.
{"formula": "Ni6Pt2Sb", "space_group": "P-1", "property": "Bader charges", "method": {"name": "r²SCAN, with Bader's analysis of the density", "program": "our DFT code", "known_error": "In our tests on over 100 crystals, our DFT code's and VASP's mean charges of an element differed by 0.01 e in the median, and by about 0.3 e at most, in perchlorates, where our DFT code's match a calculation with all the electrons."}, "notes": ["Sites are numbered by element in the order of the structure's list, and are given only where an element's atoms differ by 0.05 e or more.", "A Bader charge is not an oxidation state: in a salt it's usually smaller, and in an alloy it also counts how the atoms share the space.", "Our own script averages the atoms' charges, and gives any maximum of the density on a bond between two like atoms of a non-metal or metalloid to those atoms.", "Electrons between the atoms, as in an electride, count as an atom's unless the density has a maximum there.", "The values leave out spin–orbit coupling.", "The remaining notes are on the crystal's structure and ground state.", "r²SCAN can give a metal moments that are too large, or that the real one lacks, and can choose the wrong order."], "structure": {"cell": {"a": 4.489, "b": 4.51, "c": 6.946, "alpha": 72.16, "beta": 71.28, "gamma": 60.2}, "sites": [["Ni", "2i", 0.0999, 0.7823, 0.6653], ["Ni", "2i", 0.3296, 0.3281, 0.0009], ["Ni", "2i", 0.4464, 0.1124, 0.6641], ["Pt", "2i", 0.2415, 0.544, 0.3357], ["Sb", "1a", 0, 0, 0]], "relaxed_in": "r²SCAN", "starting_structure": "a calculated one from the Alexandria database"}, "values": {"mean_charges_e": {"Ni": 0.14, "Pt": -0.64, "Sb": 0.47}, "charges_of_unlike_sites_e": {"Ni1": 0.19, "Ni2": 0.02, "Ni3": 0.2}, "mean_basin_volumes_Å3": {"Ni": 10.7, "Pt": 16.9, "Sb": 15.7}}, "ground_state": {"method": "r²SCAN", "program": "our DFT code", "energy_above_hull_meV_per_atom": 70, "magnetic_order": "ferromagnetic"}, "run_times": {"this_property": ["Our DFT code, r²SCAN single point with Bader charges (9 atoms, 864 k-points, spin-polarised): 2.8 min on 16 vCPUs (Intel Xeon)."]}}